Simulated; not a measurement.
{"formula": "ZnTe", "space_group": "F-43m", "property": "point defect", "of": {"defect": "Cu on Zn's site"}, "method": {"name": "r²SCAN+rVV10 supercell at one k-point, searched from several starting structures in PBEsol, corrected for its size, and set against HSE06's band edges, with the energies of the states that are stable or nearly so from a larger supercell of 128 atoms", "program": "VASP 6.6.1, with our DFT code for the band edges and the permittivity, and pydefect 0.10.1 for the correction", "known_error": "Twenty-four acceptors' levels were 0.26 eV from measured ones on average, and mostly too deep; formation energies were 0.5 eV off for Schottky and Frenkel pairs, nearly all in halides, and a like calculation of neutral oxygen vacancies was 0.8 eV off; those tests had no larger supercell, with which 21 acceptors' error fell from 0.22 to 0.16 eV."}, "notes": ["Charges from +1 to −3 were calculated, in a supercell of 54 atoms whose images lie 12.9 Å apart. There, at one mean-value k-point, away from Γ, VASP relaxed 14 defect structures with PBEsol, and then, with r²SCAN+rVV10, the best at each charge that the defect held. A relaxation stops, often at its first step in the second functional, once it is predicted to gain under 4 meV more in the first or 8 meV in the second, and that gain is counted. One that runs out of steps may have up to 50 meV left. The size correction (after Kumagai and Oba) uses a static permittivity of 10.3.", "Where Cu has a partly filled d or f shell, its levels are less sure, since r²SCAN misplaces such a shell.", "Only the nearest neighbours are listed, so longer bonds may be left out.", "The remaining notes are on the crystal's structure and ground state.", "The gap in r²SCAN+rVV10 is typically 20 to 30% too narrow, by our tests.", "With spin–orbit coupling a gap in r²SCAN+rVV10 is usually too narrow, so it needn't be nearer the real one than the gap without."], "caution": "Some of these results are doubtful; see the notes after them.", "values": {"host_band_gap_eV": 2.32, "stable_charges": [0, -1], "transition_levels": [{"charges": "0/-1", "above_valence_band_eV": 0.24, "below_conduction_band_eV": 2.08}], "formation_energy_with_fermi_level_at_valence_band_top_eV": {"0": 0.67, "-1": 0.91}, "formation_energy_with_fermi_level_in_mid_gap_eV": -0.25, "growth_for_these_energies": {"favours_the_defect": "most", "chemical_potentials_from_elements_at_0_K_eV": {"Cu": -0.13, "Zn": -1.06}, "in_equilibrium_with": ["solid CuTe from the Materials Project"]}, "unpaired_electrons": {"0": 1, "-1": 0}}, "measured": ["Measured on ZnTe (zincblende, F-43m): defect level above the valence band 149 meV (for Cu, acceptor, Cu on Zn site).", "Measured on ZnTe (F-43m): defect level above the valence band 0.15 eV (for Cu, acceptor, Cu on Zn site).", "Measured on ZnTe (F-43m): defect level above the valence band 148 meV (for Cu, acceptor).", "Measured on ZnTe (F-43m): defect level above the valence band 0.15 eV (for Cu, acceptor, Zn site).", "Measured on ZnTe (F-43m): defect level above the valence band 0.15 eV (for Cu, acceptor)."], "structure": {"cell": {"a": 6.082}, "sites": [["Zn", "4a", 0, 0, 0], ["Te", "4c", 0.25, 0.25, 0.25]], "relaxed_in": "r²SCAN+rVV10", "starting_structure": "a measured one from the Crystallography Open Database"}, "ground_state": {"method": "r²SCAN+rVV10", "program": "our DFT code", "energy_above_hull_meV_per_atom": 0, "magnetic_order": "none"}, "notes_on_the_results": {"notes": ["Aligned by the mean electrostatic potential, HSE06's valence-band top lies 0.26 eV below r²SCAN+rVV10's, and its conduction-band bottom 0.22 eV above r²SCAN+rVV10's, whose gap is 1.84 eV with the supercell's settings. These values leave out spin–orbit coupling, which narrows the ground state's gap by 0.28 eV. Unless it is said below, a deep level stays put while those edges move, so its depth changes by that edge's shift.", "With r²SCAN+rVV10, VASP also relaxed the states that are stable or nearly so in a larger supercell, of 128 atoms whose images lie 17.2 Å apart, and corrected them likewise. That changed their energies by +0.06 eV at +1, +0.07 eV at 0 and −0.01 eV at −1. The results include those changes, while the structures, the relaxation that follows a capture and any other state's energy are the first cell's. Counting from the valence-band top, the first cell alone gave (0/−1) at 0.31 eV.", "At a charge of 0 the hole has a wide orbital made of the band's own states, so that hole's energy is counted from the valence-band top, and moves with it from r²SCAN to HSE06.", "At a charge of −1, it has 4 Te at 2.55 Å, where Zn had 4 Te at 2.63 Å. At a charge of 0, with one unpaired electron and 38% of the atoms' spin on one Cu and two Te, it has 4 Te at 2.54 to 2.57 Å, where Zn had 4 Te at 2.63 Å.", "The following capture's numbers are only for information, and aren't settled, since a carrier has a wide orbital, which so small a cell confines. At a charge of 0 the defect can capture an electron from the conduction-band bottom, which frees 2.08 eV. The atoms then move, by 0.8 amu^½ Å in mass-weighted distance, and give 0.06 eV to phonons, so the emission peaks at 2.02 eV. Of that relaxation, 0.04 eV is the correction for the cell's size, mostly for the ions' polarisation beyond it. The motion and its forces are only those within the cell. They relax too little within the cell for the phonons' energy to be told from noise, but by a classical estimate the band is 0.13 eV wide at half its height at 300 K. As it came, that energy is 21 meV, for a Huang–Rhys factor of 3.0, which is only for information. The two states' parabolas cross 16.2 eV up, which is the classical barrier to capture without light. Any error in HSE06's gap passes into these energies.", "With the Fermi level at the valence-band top, the formation energy is 0.72 eV at a charge of +1. By these runs that charge is never stable, and in a larger cell the defect may not keep it.", "With the Fermi level less than 1.41 eV below the conduction-band bottom its energy is below zero, so it would form until it had pushed the Fermi level back."]}, "run_times": {"this_property": ["Our DFT code, r²SCAN single point, 2 runs (2 atoms): 4 s (6×6×6 k-mesh) and 5 s (9×9×9 k-mesh) on 4 vCPUs (AMD EPYC).", "Our DFT code, r²SCAN single point with band energies, 3 runs (2 atoms): from 3 s (6×6×6 k-mesh, bands at 9 k-points) to 4 s (6×6×6 k-mesh, bands at 45 k-points) on 4 vCPUs (AMD EPYC), summing to 10 s.", "Our DFT code, HSE06 single point with band energies (2 atoms, 6×6×6 k-mesh, bands at 3 k-points): 14 s on 16 vCPUs (AMD EPYC).", "Our DFT code, r²SCAN DFPT Γ-point phonons, permittivity and Born charges with their ground state (2 atoms, 7×7×7 k-mesh, 7×7×7 k-mesh for the density and further k-points of its own for the field's response): 13 s on 4 vCPUs (AMD EPYC).", "pydefect, finite-size charge corrections, 20 runs: 2 to 3 s each on 4 vCPUs, summing to 50 s.", "Its runs, timed or not, include those on the perfect crystal, and any on an element, but not those behind its hull of competing phases."]}}